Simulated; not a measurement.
{"formula": "ScCu2Zn", "space_group": "Fm-3m", "property": "relaxed structure and formation energy", "method": {"name": "r²SCAN", "program": "dft", "known_error": "On alloys and other crystals with few anions or none in our tests, it missed measured formation enthalpies by 0.05 eV per atom and volumes by 1.5% on average. Its competing phases and elements may have used any of our builds. Put on one zero, their energies agreed within 0.13 meV per atom in nine of ten, but about one magnetic run in fifty ended in another state."}, "notes": ["A learned potential took the relaxation's first steps, and DFT finished it. No distortion of lower symmetry was looked for, except any that an order of spins or orbitals brings, so the crystal may be unstable against one.", "The hull is built from a list of measured and predicted phases of these elements, in the same method. Most of those were relaxed by a learned potential and then loosely by DFT, which in a few left the potential's cell as it was.", "In our tests the cohesive energies of 22 transition metals missed by 0.4 eV per atom on average, and a compound carries its elements' errors in proportion.", "The states at the Fermi level are averaged over about 0.1 eV.", "The formation energy is relative to hcp Sc (ferromagnetic in r²SCAN, unlike the real metal; the moments lower that metal by about 40 meV per Sc atom), fcc Cu and hcp Zn.", "Our list of phases has no other structure of this formula, so none was compared.", "The relaxed crystal is itself among the listed phases, one from the Materials Project."], "values": {"formation_energy_eV_per_atom": -0.259, "energy_above_hull_meV_per_atom": 26, "cohesive_energy_eV_per_atom": 3.58, "band_gap_eV": 0.0, "states_at_fermi_level_per_eV_per_atom": 0.57, "unenhanced_sommerfeld_coefficient_mJ_per_K2_per_mol_of_atoms": 1.34, "density_g_per_cm3": 6.85, "volume_Å3_per_atom": 14.39, "magnetic_order": "none", "dimensions_of_bonding": 3, "is_polar": false, "nearest_neighbours_Å": {"Cu–Zn": 2.65, "Sc–Cu": 2.65}, "neighbours": {"Sc": "8 Cu at 2.65 Å and 6 Zn at 3.06 Å", "Cu": "4 Sc at 2.65 Å, 4 Zn at 2.65 Å and 6 Cu at 3.06 Å", "Zn": "8 Cu at 2.65 Å and 6 Sc at 3.06 Å"}, "lowest_mixture_of_other_formulas": [{"formula": "ScCuZn", "space_group": "P-62m", "share_of_atoms": 0.45, "formation_energy_eV_per_atom": -0.338, "structure_is_from": "OQMD"}, {"formula": "Sc2Cu7Zn3", "space_group": "Cm", "share_of_atoms": 0.4, "formation_energy_eV_per_atom": -0.251, "structure_is_from": "our own calculations"}, {"formula": "Sc2Cu7", "space_group": "C2/m", "share_of_atoms": 0.15, "formation_energy_eV_per_atom": -0.219, "structure_is_from": "our own calculations"}], "energy_above_that_mixture_meV_per_atom": 26}, "structure": {"cell": {"a": 6.129}, "sites": [["Sc", "4a", 0, 0, 0], ["Cu", "8c", 0.25, 0.25, 0.25], ["Zn", "4b", 0.5, 0.5, 0.5]], "relaxed_in": "r²SCAN", "before_relaxation": {"source": "a calculated one from the Materials Project", "space_group": "Fm-3m", "cell": {"a": 6.134}, "sites": [["Sc", "4a", 0, 0, 0], ["Cu", "8c", 0.25, 0.25, 0.25], ["Zn", "4b", 0.5, 0.5, 0.5]]}}, "notes_on_the_results": {"notes": ["No lower state came from starting with parallel or opposed spins."]}, "run_times": {"relaxation_and_ground_state": ["The learned potential PET-MAD, first guess at the structure, which DFT may not use (4 atoms): 13 s on 4 vCPUs (AMD EPYC).", "r²SCAN single point, 7 runs: from 5 s (4 atoms, 8×8×8 k-mesh, light settings) to 11 s (8 atoms, 256 k-points, spin-polarised, light settings) on 4 vCPUs (AMD EPYC), summing to 51 s.", "r²SCAN relaxation, 2 runs (4 atoms): 8 s (9×9×9 k-mesh, 5 steps) and 11 s (15×15×15 k-mesh, 2 steps) on 4 vCPUs (AMD EPYC).", "r²SCAN single point with band energies (4 atoms, 9×9×9 k-mesh, bands at 132 k-points): 8 s on 4 vCPUs (AMD EPYC).", "Together these used 6.1 vCPU-minutes."]}}